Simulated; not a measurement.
{"formula": "MnNiSb", "space_group": "F-43m", "property": "the band gap in LAK, TASK, mTASK or HLE17, semilocal stand-ins for a hybrid", "method": {"name": "a meta-GGA made for gaps, starting from the crystal as relaxed in r²SCAN", "program": "VASP 6.6.1", "settings": {"functional": "HLE17"}, "run_in": "HLE17", "in_general": "Each meta-GGA is self-consistent on the ground state's structure and magnetic order, without spin–orbit coupling. In our tests against measured gaps, mean errors for s–p semiconductors and wide-gap insulators were: TASK +0.1 and −0.5 eV, mTASK +0.4 and +0.5, LAK −0.2 and −2.4, HLE17 −0.3 and −1.7, and r²SCAN −0.6 and −2.5. All were low for oxides with empty d shells, and TASK averaged −0.7 in oxides and fluorides. VASP gives the levels, and our own scripts find the band edges. Any check in GPAW calls Libxc through a wrapper of our own for LAK and HLE17, and makes some of its PAW files afresh.", "caveats": ["HLE17's authors scaled its exchange and correlation empirically, partly to match semiconductors' measured band gaps, and this crystal may have been among those used."]}, "structure": {"cell": {"a": 5.89}, "sites": [["Mn", "4a", 0, 0, 0], ["Ni", "4c", 0.25, 0.25, 0.25], ["Sb", "4b", 0.5, 0.5, 0.5]], "relaxed_in": "r²SCAN", "starting_structure": "a measured one from the Crystallography Open Database"}, "values": {"band_gap_in_HLE17_in_eV": 0, "excess_of_the_least_direct_gap_over_the_band_gap_in_HLE17_in_eV": null}, "notes_on_the_results": {"notes": ["Band gap in HLE17, by VASP, on the structure and in the magnetic order that r²SCAN gave: none, so it is a metal. It keeps the ground state's symmetry and order of moments, so a gapped state with the orbitals or the charges ordered otherwise would be missed.", "Band gap in r²SCAN itself, by our DFT code in the ground state: none, so it is a metal.", "Moments within atomic spheres in HLE17: Mn 4.09 μB (r²SCAN has 3.88), Ni 0.04 μB (r²SCAN has 0.18)."]}, "run_times": {"this_calculation": ["VASP, HLE17 ground state and band-edge search, including its r²SCAN start (3 atoms, 432 k-points, spin-polarised): 1.8 min on 16 vCPUs (Intel Xeon)."]}}